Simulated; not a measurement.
{"formula": "Cs3AlO3", "space_group": "P2_1/c", "property": "surface energy and band edges", "of": {"face": "(0 1 0)", "termination": "Cs, with Cs at 0.57 Å and O at 1.23 Å beneath it as cut"}, "method": {"name": "r²SCAN on a slab, with HSE06 for the band edges that are marked so", "program": "our DFT code", "known_error": "In our tests on ten faces, ionisation energies were on average 0.4 eV off in HSE06 and 0.8 in r²SCAN, and up to 1.1 and 1.7 too low (MgO), and seven faces' affinities 0.3 and 0.4 eV off on average, and up to 0.9 and 1.2; the surface energy is untested."}, "notes": ["The cut breaks 15.4 Cs–O (3.22 to 3.64 Å) bonds per nm², for the two new faces together.", "The slab is bare and stoichiometric. A learned potential (PET-OMat) chose its cut and starting positions, from which r²SCAN relaxed it, with its middle held. A reconstruction may have been missed.", "The remaining notes are on the crystal's structure and ground state.", "The gap in r²SCAN is typically 20 to 30% too narrow, by our tests."], "structure": {"cell": {"a": 7.922, "b": 12.763, "c": 7.209, "beta": 114.61}, "sites": [["Cs", "4e", 0.019, 0.1509, 0.4369], ["Cs", "4e", 0.2258, 0.0625, 0.0144], ["Cs", "4e", 0.4266, 0.6959, 0.6317], ["Al", "4e", 0.3592, 0.5446, 0.0138], ["O", "4e", 0.1731, 0.5994, 0.8032], ["O", "4e", 0.3346, 0.5614, 0.2421], ["O", "4e", 0.4142, 0.0892, 0.4678]], "relaxed_in": "r²SCAN", "starting_structure": "a calculated one from the Materials Project", "slab": {"atoms": 56, "thickness_A": 25.5, "surface_cell": {"a": 7.21, "b": 7.92, "gamma": 114.6}}}, "values": {"surface_energy_J_per_m2": 0.16, "ionisation_energy_eV": 2.36, "electron_affinity_eV": -0.61, "ionisation_energy_hse06_eV": 3.05, "electron_affinity_hse06_eV": -0.72, "tensile_surface_stress_averaged_over_directions_N_per_m": 0.1, "outer_atoms_move_out_from_slab_middle_A": {"Cs": -0.16}}, "ground_state": {"method": "r²SCAN", "program": "our DFT code", "energy_above_hull_meV_per_atom": 0, "magnetic_order": "none"}, "notes_on_the_results": {"notes": ["The slab's lowest empty level lies 0.9 eV below the crystal's conduction band. It isn't counted as a state of the face, since it is bound by under 0.7 eV, if at all, and so probably spreads into the vacuum.", "The remaining notes are on the crystal's structure and ground state.", "An estimate puts this formula's other structure higher. It rests on a stored DFT result in ABINIT's r²SCAN, shifted by a fit to the scale of our DFT code's r²SCAN. Only the shift depends on a structure that a learned potential relaxed."]}, "run_times": {"this_property": ["The learned potential PET-OMat, first guess at the structure, which DFT may not use (28 atoms): 15 s on 4 vCPUs (AMD EPYC).", "The learned potential PET-OMat, screening and relaxations of candidate slabs, 3 runs (at most 128 atoms): from 3.4 min (1 face) to 16 min (14 faces) on 16 vCPUs (AMD EPYC), summing to 23 min.", "Our DFT code, r²SCAN relaxation in a fixed cell, 6 runs (cell with vacuum): from 26 s (28 atoms, 9 k-points, 6 steps) to 2.1 min (84 atoms, 6 k-points, 6 steps) on 16 vCPUs (AMD EPYC), summing to 6.3 min.", "Our DFT code, r²SCAN single point, 6 runs: from 18 s (28 atoms, 24 k-points) to 42 s (28 atoms, 9 k-points, cell with vacuum) on 4 vCPUs (AMD EPYC), summing to 2.5 min.", "Our DFT code, r²SCAN single point, 7 runs (cell with vacuum): from 18 s (56 atoms, 2 k-points) to 63 s (84 atoms, 6 k-points) on 16 vCPUs (AMD EPYC), summing to 4.5 min.", "Our DFT code, r²SCAN single point with band energies, 3 runs (cell with vacuum): from 59 s (56 atoms, 9 k-points, bands at 20 k-points) to 2.4 min (84 atoms, 6 k-points, bands at 17 k-points) on 16 vCPUs (AMD EPYC), summing to 4.8 min.", "Our DFT code, r²SCAN single point with band energies, 2 runs (28 atoms, bands at 1 k-point): 16 s (12 k-points) and 19 s (18 k-points) on 4 vCPUs (AMD EPYC).", "Our DFT code, HSE06 single point (28 atoms, 18 k-points): 29 s on 32 vCPUs (AMD EPYC).", "Our DFT code, HSE06 single point, 3 runs (cell with vacuum): from 31 s (28 atoms, 4 k-points) to 70 s (56 atoms, 2 k-points) on 16 vCPUs (AMD EPYC), summing to 2.7 min.", "Together these used 11 vCPU-hours.", "These runs were for 3 cuts of its faces together."]}}